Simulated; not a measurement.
{"formula": "C32H34N2O2S2", "space_group": "P-1", "property": "electric field gradients and quadrupole couplings", "method": {"name": "r²SCAN+rVV10", "program": "dft", "known_error": "In our tests on 74 crystals, 83 quadrupole couplings of various elements lay typically 10% from the measured ones, and within 25% four times in five, though small ones can be far off."}, "notes": ["The gradients are for atoms at rest. Vzz is the tensor's principal value of largest size. A coupling is the size of eQVzz/h, for the isotope's tabulated quadrupole moment Q (Stone, IAEA, INDC(NDS)-0833, 2021). A site's number counts its element's sites in the structure's order.", "Our tests had no ²H, and no ¹⁴N in a molecule. Where water or a CH₃, NH₃ or NH₄ group turns, a measured coupling is an average, and can be far smaller."], "caution": "Some of these results are doubtful; see the notes after them.", "values": {"sites": {"C1": {"Vzz_1e21_V_per_m2": 2.72, "asymmetry": 0.12}, "C2": {"Vzz_1e21_V_per_m2": 1.79, "asymmetry": 0.58}, "C3": {"Vzz_1e21_V_per_m2": 2.62, "asymmetry": 0.2}, "C4": {"Vzz_1e21_V_per_m2": 2.92, "asymmetry": 0.64}, "C5": {"Vzz_1e21_V_per_m2": 2.89, "asymmetry": 0.28}, "C6": {"Vzz_1e21_V_per_m2": 0.36, "asymmetry": 0.29}, "C7": {"Vzz_1e21_V_per_m2": -0.32, "asymmetry": 0.22}, "C8": {"Vzz_1e21_V_per_m2": 2.4, "asymmetry": 0.32}, "C9": {"Vzz_1e21_V_per_m2": -0.36, "asymmetry": 0.7}, "C10": {"Vzz_1e21_V_per_m2": 1.47, "asymmetry": 1.0}, "C11": {"Vzz_1e21_V_per_m2": -0.39, "asymmetry": 0.57}, "C12": {"Vzz_1e21_V_per_m2": -2.38, "asymmetry": 0.14}, "C13": {"Vzz_1e21_V_per_m2": -2.43, "asymmetry": 0.33}, "C14": {"Vzz_1e21_V_per_m2": 3.31, "asymmetry": 0.28}, "C15": {"Vzz_1e21_V_per_m2": -0.48, "asymmetry": 0.67}, "C16": {"Vzz_1e21_V_per_m2": 1.77, "asymmetry": 0.46}, "H1": {"Vzz_1e21_V_per_m2": 2.91, "asymmetry": 0.07, "isotope": "2H", "quadrupole_coupling_size_MHz": 0.201, "highest_NQR_line_MHz": 0.154}, "H2": {"Vzz_1e21_V_per_m2": 2.94, "asymmetry": 0.06, "isotope": "2H", "quadrupole_coupling_size_MHz": 0.203, "highest_NQR_line_MHz": 0.155}, "H3": {"Vzz_1e21_V_per_m2": 2.79, "asymmetry": 0.02, "isotope": "2H", "quadrupole_coupling_size_MHz": 0.193, "highest_NQR_line_MHz": 0.146}, "H4": {"Vzz_1e21_V_per_m2": 2.68, "asymmetry": 0.02, "isotope": "2H", "quadrupole_coupling_size_MHz": 0.185, "highest_NQR_line_MHz": 0.14}, "H5": {"Vzz_1e21_V_per_m2": 2.71, "asymmetry": 0.02, "isotope": "2H", "quadrupole_coupling_size_MHz": 0.187, "highest_NQR_line_MHz": 0.141}, "H6": {"Vzz_1e21_V_per_m2": 2.79, "asymmetry": 0.06, "isotope": "2H", "quadrupole_coupling_size_MHz": 0.193, "highest_NQR_line_MHz": 0.148}, "H7": {"Vzz_1e21_V_per_m2": 2.8, "asymmetry": 0.02, "isotope": "2H", "quadrupole_coupling_size_MHz": 0.194, "highest_NQR_line_MHz": 0.146}, "H8": {"Vzz_1e21_V_per_m2": 2.74, "asymmetry": 0.02, "isotope": "2H", "quadrupole_coupling_size_MHz": 0.189, "highest_NQR_line_MHz": 0.143}, "H9": {"Vzz_1e21_V_per_m2": 2.93, "asymmetry": 0.07, "isotope": "2H", "quadrupole_coupling_size_MHz": 0.203, "highest_NQR_line_MHz": 0.156}, "H10": {"Vzz_1e21_V_per_m2": 2.73, "asymmetry": 0.01, "isotope": "2H", "quadrupole_coupling_size_MHz": 0.188, "highest_NQR_line_MHz": 0.142}, "H11": {"Vzz_1e21_V_per_m2": 2.81, "asymmetry": 0.02, "isotope": "2H", "quadrupole_coupling_size_MHz": 0.194, "highest_NQR_line_MHz": 0.146}, "H12": {"Vzz_1e21_V_per_m2": 2.7, "asymmetry": 0.02, "isotope": "2H", "quadrupole_coupling_size_MHz": 0.187, "highest_NQR_line_MHz": 0.141}, "H13": {"Vzz_1e21_V_per_m2": 2.64, "asymmetry": 0.08, "isotope": "2H", "quadrupole_coupling_size_MHz": 0.183, "highest_NQR_line_MHz": 0.141}, "H14": {"Vzz_1e21_V_per_m2": 2.71, "asymmetry": 0.08, "isotope": "2H", "quadrupole_coupling_size_MHz": 0.187, "highest_NQR_line_MHz": 0.144}, "H15": {"Vzz_1e21_V_per_m2": 2.73, "asymmetry": 0.03, "isotope": "2H", "quadrupole_coupling_size_MHz": 0.189, "highest_NQR_line_MHz": 0.143}, "H16": {"Vzz_1e21_V_per_m2": 2.66, "asymmetry": 0.03, "isotope": "2H", "quadrupole_coupling_size_MHz": 0.184, "highest_NQR_line_MHz": 0.139}, "H17": {"Vzz_1e21_V_per_m2": 2.74, "asymmetry": 0.02, "isotope": "2H", "quadrupole_coupling_size_MHz": 0.189, "highest_NQR_line_MHz": 0.143}, "O": {"Vzz_1e21_V_per_m2": -14.1, "asymmetry": 0.15, "isotope": "17O", "quadrupole_coupling_size_MHz": 8.74, "highest_NQR_line_MHz": 2.61}, "N": {"Vzz_1e21_V_per_m2": -8.45, "asymmetry": 0.13, "Vzz_axis": "at 84° to its shortest bond (to C)", "isotope": "14N", "quadrupole_coupling_size_MHz": 4.18, "highest_NQR_line_MHz": 3.27}, "S": {"Vzz_1e21_V_per_m2": 19.0, "asymmetry": 0.89, "isotope": "33S", "quadrupole_coupling_size_MHz": 32.0, "highest_NQR_line_MHz": 18.0}}}, "structure": {"cell": {"a": 5.059, "b": 8.19, "c": 15.51, "alpha": 83.22, "beta": 89.45, "gamma": 85.18}, "sites": [["C", "2i", 0.0478, 0.2015, 0.2791], ["C", "2i", 0.0878, 0.4877, 0.534], ["C", "2i", 0.07, 0.3533, 0.2284], ["C", "2i", 0.1114, 0.3307, 0.5946], ["C", "2i", 0.2046, 0.1538, 0.352], ["C", "2i", 0.2081, 0.6762, 0.0275], ["C", "2i", 0.2616, 0.9288, 0.9195], ["C", "2i", 0.2461, 0.4614, 0.2508], ["C", "2i", 0.2959, 0.1655, 0.7973], ["C", "2i", 0.2777, 0.5859, 0.5639], ["C", "2i", 0.3839, 0.7605, 0.9588], ["C", "2i", 0.4035, 0.498, 0.6363], ["C", "2i", 0.3861, 0.2603, 0.3742], ["C", "2i", 0.4251, 0.201, 0.7087], ["C", "2i", 0.4266, 1.0062, 0.8455], ["C", "2i", 0.4058, 0.4173, 0.3249], ["H", "2i", 0.0546, 0.6128, 0.8286], ["H", "2i", 0.0962, 0.88, 0.7378], ["H", "2i", 0.0166, 0.6568, 0], ["H", "2i", 0.063, 0.9145, 0.895], ["H", "2i", 0.0848, 0.1524, 0.7872], ["H", "2i", 0.1821, 0.0371, 0.3908], ["H", "2i", 0.1682, 0.7519, 0.0805], ["H", "2i", 0.2322, 1.0111, 0.9702], ["H", "2i", 0.2601, 0.5792, 0.2119], ["H", "2i", 0.3063, 0.2696, 0.8352], ["H", "2i", 0.2988, 0.556, 0.0554], ["H", "2i", 0.4236, 0.6826, 0.9065], ["H", "2i", 0.4072, 0.0958, 0.6724], ["H", "2i", 0.3631, 0.7852, 0.2858], ["H", "2i", 0.3784, 0.9714, 0.1301], ["H", "2i", 0.4679, 0.916, 0.7992], ["H", "2i", 0.4221, 0.2261, 0.0132], ["O", "2i", 0.0121, 0.7909, 0.4071], ["N", "2i", 0.305, 0.3447, 0.655], ["S", "2i", 0.3964, 0.7781, 0.5382]], "relaxed_in": "r²SCAN+rVV10", "starting_structure": "a measured one from the Crystallography Open Database"}, "ground_state": {"method": "r²SCAN+rVV10", "program": "dft", "energy_above_hull_meV_per_atom": 140, "magnetic_order": "none"}, "notes_on_the_results": {"notes": ["By Löwdin's projections, N's p orbital along the axis of Vzz holds 1.57 electrons, and the two across it 1.18 each on average. These counts move charge from anions to cations, so they compare only between sites with like neighbours, and to about 0.03 electron. In our tests such counts followed large changes of a gradient, but not always those of about 10%.", "Where the asymmetry is near 1, Vzz's sign and axis say little.", "The remaining notes are on the crystal's structure and ground state.", "Its volume ends 6% smaller than in the measured structure from which it began. The calculation leaves out thermal and zero-point expansion.", "In our tests on crystals of molecules, so narrow a gap in r²SCAN+rVV10 was typically 25 to 40% narrower than HSE06's, which may itself be too narrow."]}, "run_times": {"this_property": ["r²SCAN+rVV10 single point with electric field gradients (72 atoms, 64 k-points): 30 s on 16 vCPUs (AMD EPYC).", "r²SCAN+rVV10 single point (72 atoms, 64 k-points): 50 s on 16 vCPUs (AMD EPYC).", "Together these used 21 vCPU-minutes."]}}